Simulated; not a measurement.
{"formula": "Y6As3PSe2", "space_group": "C2/m", "property": "relaxed structure and formation energy", "method": {"name": "r²SCAN", "program": "dft", "known_error": "On compounds other than oxides and halides in our tests, it missed measured formation enthalpies by 0.06 eV per atom and volumes by 1.6% on average. Its competing phases and elements may have used any of our builds. Put on one zero, their energies agreed within 0.13 meV per atom in nine of ten, but about one magnetic run in fifty ended in another state."}, "notes": ["A learned potential took the relaxation's first steps, and DFT finished it. No distortion of lower symmetry was looked for, except any that an order of spins or orbitals brings, so the crystal may be unstable against one.", "The hull is built from a list of measured and predicted phases of these elements, in the same method. Most of those were relaxed by a learned potential and then loosely by DFT, which in a few left the potential's cell as it was.", "In our tests the cohesive energies of 22 transition metals missed by 0.4 eV per atom on average, and a compound carries its elements' errors in proportion.", "The states at the Fermi level are averaged over about 0.1 eV.", "A label such as Y1 counts that element's sites, in the structure's order.", "The formation energy is relative to hcp Y (ferromagnetic in r²SCAN, unlike the real metal; the moments lower that metal by about 40 meV per Y atom), black As (not its usual form), black P (measured enthalpies usually start from red P or else from white P, which lies higher) and trigonal Se.", "Our list of phases has no other structure of this formula, so none was compared."], "values": {"formation_energy_eV_per_atom": -1.958, "energy_above_hull_meV_per_atom": 9, "cohesive_energy_eV_per_atom": 5.44, "band_gap_eV": 0.0, "states_at_fermi_level_per_eV_per_atom": 0.27, "unenhanced_sommerfeld_coefficient_mJ_per_K2_per_mol_of_atoms": 0.63, "density_g_per_cm3": 5.43, "volume_Å3_per_atom": 24.13, "magnetic_order": "none", "dimensions_of_bonding": 3, "is_polar": false, "nearest_neighbours_Å": {"Y–As": 2.82, "Y–P": 2.83, "Y–Se": 2.93}, "neighbours": {"Y1": "3 As (1 at 2.82 and 2 at 2.84 Å) and 3 Se (2 at 2.93 and 1 at 2.95 Å) [YAs₃Se₃ octahedron, angles 87 to 93°]", "Y2": "1 P at 2.83 Å, 3 As (2 at 2.85 and 1 at 2.91 Å) and 2 Se at 2.94 Å [YPAs₃Se₂ octahedron]", "Y3": "2 P at 2.85 Å, 3 As (1 at 2.88 and 2 at 2.93 Å) and 1 Se at 2.95 Å [YP₂As₃Se octahedron]", "As1": "6 Y (2 at 2.82 and 4 at 2.93 Å)", "As2": "6 Y at 2.84 to 2.91 Å", "P": "6 Y (2 at 2.83 and 4 at 2.85 Å)", "Se": "6 Y (2 at 2.93, 2 at 2.94 and 2 at 2.95 Å)"}, "shortest_distances_of_other_pairs_Å": {"Y–Y": 3.96}, "lowest_mixture_of_other_formulas": [{"formula": "Y6As5Se", "space_group": "C2/m", "share_of_atoms": 0.333, "formation_energy_eV_per_atom": -1.903, "structure_is_from": "Alexandria"}, {"formula": "Y3As2Se", "space_group": "Immm", "share_of_atoms": 0.333, "formation_energy_eV_per_atom": -1.952, "structure_is_from": "OQMD"}, {"formula": "Y2PSe", "space_group": "R-3m", "share_of_atoms": 0.333, "formation_energy_eV_per_atom": -2.048, "structure_is_by_analogy": true}], "energy_above_that_mixture_meV_per_atom": 9}, "structure": {"cell": {"a": 17.81, "b": 4.082, "c": 8.183, "beta": 103.17}, "sites": [["Y", "4i", 0.1627, 0, 0.0904], ["Y", "4i", 0.1633, 0, 0.5743], ["Y", "4i", 0.4976, 0, 0.7421], ["As", "2a", 0, 0, 0], ["As", "4i", 0.3313, 0, 0.6663], ["P", "2c", 0, 0, 0.5], ["Se", "4i", 0.3325, 0, 0.1644]], "relaxed_in": "r²SCAN", "before_relaxation": {"source": "a calculated one from the Alexandria database", "space_group": "C2/m", "cell": {"a": 17.863, "b": 4.096, "c": 8.196, "beta": 103.21}, "sites": [["Y", "4i", 0.1626, 0, 0.0902], ["Y", "4i", 0.1629, 0, 0.5746], ["Y", "4i", 0.4976, 0, 0.7414], ["As", "2a", 0, 0, 0], ["As", "4i", 0.3312, 0, 0.6659], ["P", "2c", 0, 0, 0.5], ["Se", "4i", 0.3325, 0, 0.1644]]}}, "notes_on_the_results": {"notes": ["Through its 3 As and 3 Se, Y1 shares edges with 12 Y, and corners with 6 Y (Y–As/Se–Y 176 to 180°). Through its 3 As, 1 P and 2 Se, Y2 shares edges with 12 Y, and corners with 6 Y (Y–P/As/Se–Y 176 to 180°). Through its 3 As, 2 P and 1 Se, Y3 shares edges with 12 Y, and corners with 6 Y (Y–P/As/Se–Y 177 to 180°).", "No lower state came from starting with parallel spins."]}, "run_times": {"relaxation_and_ground_state": ["The learned potential PET-MAD, first guess at the structure, which DFT may not use (12 atoms): 15 s on 4 vCPUs (AMD EPYC).", "r²SCAN single point, 2 runs (12 atoms): 15 s (36 k-points, spin-polarised) and 15 s (135 k-points, light settings) on 4 vCPUs (AMD EPYC).", "r²SCAN single point, 3 runs (12 atoms): from 12 s to 13 s (both of those: 135 k-points, spin-polarised, light settings) on 16 vCPUs (AMD EPYC), summing to 38 s.", "r²SCAN relaxation (12 atoms, 162 k-points, 4 steps): 14 s on 16 vCPUs (AMD EPYC).", "r²SCAN single point with band energies (12 atoms, 160 k-points, bands at 225 k-points): 23 s on 16 vCPUs (AMD EPYC).", "Together these used 23 vCPU-minutes."]}}